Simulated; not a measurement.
{"formula": "MnIn2O4", "space_group": "Fd-3m", "property": "band gap", "method": {"name": "HSE06, without phonons or spin–orbit coupling", "program": "dft", "known_error": "In our tests on eight chalcogenides of divalent manganese, HSE06 missed the measured gap by 0.3 eV on average, and was about 1 eV too narrow in the one oxide."}, "notes": ["HSE06 with spin–orbit coupling isn't set up here for magnets.", "Spin–orbit coupling, which is left out, may change this gap.", "Coordinates of k are in the reciprocal axes of the conventional cell.", "The remaining notes are on the crystal's structure and ground state.", "r²SCAN+U can choose the wrong magnetic order, or give one to a crystal that really has none."], "structure": {"origin_choice": 2, "cell": {"a": 9.049}, "sites": [["Mn", "8a", 0.125, 0.125, 0.125], ["In", "16d", 0.5, 0.5, 0.5], ["O", "32e", 0.2589, 0.2589, 0.2589]], "relaxed_in": "r²SCAN+U (U = 1.7 eV on Mn)", "starting_structure": "a calculated one from the Open Quantum Materials Database"}, "values": {"band_gap_eV": 2.38, "gap_type": "direct", "valence_top_at": "Γ", "conduction_bottom_at": "Γ", "least_direct_gap_eV": 2.38, "band_gap_with_spin_orbit_eV": null, "sizes_of_the_largest_moments_within_atomic_spheres_μB": {"Mn": 4.16}}, "ground_state": {"method": "r²SCAN+U", "program": "dft", "energy_above_hull_meV_per_atom": 0, "band_gap_eV": 1.51, "magnetic_order": "antiferromagnetic"}, "notes_on_the_results": {"notes": ["The valence bands are as high at a point near k = (0.29, 0.29, 0), to within 0.01 eV."]}, "run_times": {"this_property": ["HSE06 single point with band energies (14 atoms, 4×4×4 k-mesh, bands at 1 k-point, spin-polarised): 65 s on 16 vCPUs (AMD EPYC)."]}}